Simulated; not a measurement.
{"formula": "Mg5PdIn6", "space_group": "Immm", "property": "Bader charges", "method": {"name": "r²SCAN, with Bader's analysis of the density", "program": "our DFT code", "known_error": "In our tests on over 100 crystals, our DFT code's and VASP's mean charges of an element differed by 0.01 e in the median, and by about 0.3 e at most, in perchlorates, where our DFT code's match a calculation with all the electrons."}, "notes": ["Sites are numbered by element in the order of the structure's list, and are given only where an element's atoms differ by 0.05 e or more.", "A Bader charge is not an oxidation state: in a salt it's usually smaller, and in an alloy it also counts how the atoms share the space.", "Our own script averages the atoms' charges, and gives any maximum of the density on a bond between two like atoms of a non-metal or metalloid to those atoms.", "Electrons between the atoms, as in an electride, count as an atom's unless the density has a maximum there."], "structure": {"cell": {"a": 4.465, "b": 8.68, "c": 13.347}, "sites": [["Mg", "2a", 0, 0, 0], ["Mg", "4i", 0, 0, 0.3457], ["Mg", "4j", 0.5, 0, 0.1672], ["Pd", "2d", 0.5, 0, 0.5], ["In", "4h", 0, 0.2482, 0.5], ["In", "8l", 0, 0.2541, 0.1631]], "relaxed_in": "r²SCAN", "starting_structure": "a calculated one from the Alexandria database"}, "values": {"mean_charges_e": {"Mg": 1.47, "Pd": -0.97, "In": -1.06}, "charges_of_unlike_sites_e": {"Mg1": 1.43, "Mg2": 1.51, "Mg3": 1.45, "In1": -0.93, "In2": -1.13}, "mean_basin_volumes_Å3": {"Mg": 7.6, "Pd": 24.9, "In": 32.6}}, "ground_state": {"method": "r²SCAN", "program": "our DFT code", "energy_above_hull_meV_per_atom": 52, "magnetic_order": "none"}, "run_times": {"this_property": ["Our DFT code, r²SCAN single point with Bader charges (12 atoms, 400 k-points): 13 s on 16 vCPUs (Intel Xeon)."]}}